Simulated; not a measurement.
{"formula": "ZrOSe", "space_group": "P2_13", "property": "electric field gradients and quadrupole couplings", "method": {"name": "r²SCAN", "program": "dft", "known_error": "In our tests on 74 crystals, 83 quadrupole couplings of various elements lay typically 10% from the measured ones, and within 25% four times in five, though small ones can be far off."}, "notes": ["The gradients are for atoms at rest. Vzz is the tensor's principal value of largest size. A coupling is the size of eQVzz/h, for the isotope's tabulated quadrupole moment Q (Stone, IAEA, INDC(NDS)-0833, 2021).", "The remaining notes are on the crystal's structure and ground state.", "The gap in r²SCAN is typically 20 to 30% too narrow, by our tests."], "values": {"sites": {"Zr": {"Vzz_1e21_V_per_m2": 5.09, "asymmetry": 0.0, "isotope": "91Zr", "quadrupole_coupling_size_MHz": 21.6, "highest_NQR_line_MHz": 6.49}, "O": {"Vzz_1e21_V_per_m2": -3.1, "asymmetry": 0.0, "Vzz_axis": "along ⟨111⟩", "isotope": "17O", "quadrupole_coupling_size_MHz": 1.92, "highest_NQR_line_MHz": 0.576}, "Se": {"Vzz_1e21_V_per_m2": -4.81, "asymmetry": 0.0}}}, "structure": {"cell": {"a": 5.845}, "sites": [["Zr", "4a", 0.0779, 0.0779, 0.0779], ["O", "4a", 0.6504, 0.6504, 0.6504], ["Se", "4a", 0.3413, 0.3413, 0.3413]], "relaxed_in": "r²SCAN", "starting_structure": "a calculated one from the Materials Project"}, "ground_state": {"method": "r²SCAN", "program": "dft", "energy_above_hull_meV_per_atom": 34, "magnetic_order": "none"}, "notes_on_the_results": {"notes": ["Among the atoms of O, Vzz lies along 4 different directions.", "By Löwdin's projections, O's p orbital along the axis of Vzz holds 1.72 electrons, and the two across it 1.62 each on average. These counts move charge from anions to cations, so they compare only between sites with like neighbours, and to about 0.03 electron. In our tests an imbalance of under 0.2 electron followed the gradient poorly.", "The remaining notes are on the crystal's structure and ground state.", "An estimate puts this formula's other structure higher. It rests on a stored DFT result in the DFT code's r²SCAN+rVV10, shifted by a fit to the scale of the DFT code's r²SCAN. Only the shift depends on a structure that a learned potential relaxed."]}, "run_times": {"this_property": ["r²SCAN single point with electric field gradients (12 atoms, 250 k-points): 15 s on 4 vCPUs (AMD EPYC).", "r²SCAN single point (12 atoms, 250 k-points): 19 s on 4 vCPUs (AMD EPYC).", "Together these used 2.3 vCPU-minutes."]}}